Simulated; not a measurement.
{"formula": "KAg3Te2", "space_group": "C2/m", "property": "effective masses", "method": {"name": "r²SCAN+rVV10 without spin–orbit coupling or phonons, as the bare bands' conductivity masses, averaged over each edge's carriers at 300 K", "program": "The DFT code and BoltzTraP2 26.3.1", "known_error": "In our tests against HSE06 with spin–orbit coupling, r²SCAN's mean masses were 8% off for the electrons of 12 semiconductors and 13% off for the holes of nine, which were mostly too light."}, "notes": ["A carrier's mass is the harmonic mean over directions.", "The distance to the next band is the least at one k-point, among the states within 0.1 eV of the edge.", "Spin–orbit coupling on its heavy atoms can change the masses markedly.", "Coordinates of k are in the reciprocal axes of the conventional cell.", "The remaining notes are on the crystal's structure and ground state.", "r²SCAN+rVV10 puts Cu's and Ag's filled d levels too high, so such a compound's gap is typically 0.6 to 1.1 eV too narrow, and can close."], "caution": "The crystal's structure or ground state is in some doubt; see the notes after the results.", "structure": {"cell": {"a": 17.296, "b": 4.528, "c": 9.074, "beta": 113.85}, "sites": [["K", "4i", 0.1337, 0, 0.0481], ["Ag", "4i", 0.0618, 0, 0.414], ["Ag", "4i", 0.3078, 0, 0.5405], ["Ag", "4i", 0.4129, 0, 0.3707], ["Te", "4i", 0.206, 0, 0.7134], ["Te", "4i", 0.4806, 0, 0.7848]], "relaxed_in": "r²SCAN+rVV10", "starting_structure": "a calculated one from the Materials Project"}, "values": {"electron_mass_mₑ": 0.18, "electron_masses_by_direction_mₑ": {"at 6° from the normal to the ab plane": 0.11, "at 6° from a": 0.23, "along b": 0.25}, "electron_density_of_states_mass_mₑ": 0.17, "effective_density_of_conduction_states_at_300_K_per_cm3": 1.8e+18, "conduction_bottom_at": "Γ", "distance_to_the_next_conduction_band_eV": 0.66, "hole_mass_mₑ": 0.52, "hole_masses_by_direction_mₑ": {"along b": 0.2, "at 6° from the normal to the ab plane": 2.0, "at 6° from a": 4.9}, "hole_density_of_states_mass_mₑ": 1.6, "effective_density_of_valence_states_at_300_K_per_cm3": 5.1e+19, "valence_top_at": "near k = (0.47, 0, −0.32)", "distance_to_the_next_valence_band_eV": 0.08}, "ground_state": {"method": "r²SCAN+rVV10", "program": "dft", "energy_above_hull_meV_per_atom": 0, "magnetic_order": "none"}, "notes_on_the_results": {"notes": ["The remaining notes are on the crystal's structure and ground state.", "Learned potentials relaxed some other structures of this formula and put them higher, and DFT didn't calculate them, so one may still be lower."]}, "run_times": {"this_property": ["r²SCAN+rVV10 single point with band energies, 6 runs (12 atoms, 80 k-points): from 14 s (bands at 58 k-points) to 35 s (bands at 191 k-points) on 16 vCPUs, summing to 2.2 min.", "r²SCAN+rVV10 single point with band energies (12 atoms, 80 k-points, bands at 1 k-point): 16 s on 4 vCPUs (AMD EPYC).", "BoltzTraP2, band interpolation and Boltzmann transport (12 atoms, 4 bands, 520 irreducible k-points): 23 s on 4 vCPUs (AMD EPYC).", "Together these used 38 vCPU-minutes."]}}